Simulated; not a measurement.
{"formula": "Tl3Mn2PaS6", "space_group": "C2/m", "property": "band gap", "method": {"name": "HSE06, without phonons or spin–orbit coupling, but for the values that name the coupling", "program": "dft", "known_error": "In our tests on 44 magnetic insulators of 3d metals, HSE06 missed the measured gap, mostly an edge of absorption, by 0.7 eV on average, and was usually too wide."}, "notes": ["Whether the gap is direct is judged in the zone of the magnetic cell, which is twice as large as the crystal's primitive cell and folds its bands.", "That is with the moments along c, and is only an estimate, since a magnet's band edges may be other states in the two methods.", "The remaining notes are on the crystal's structure and ground state.", "Few compounds of Pa have been made, so a missing competing phase is likelier than usual.", "r²SCAN can choose the wrong magnetic order, or give one to a crystal that really has none."], "structure": {"cell": {"a": 6.608, "b": 11.452, "c": 7.869, "beta": 106.23}, "sites": [["Tl", "2a", 0, 0, 0], ["Tl", "4g", 0, 0.333, 0], ["Mn", "4h", 0, 0.1665, 0.5], ["Pa", "2d", 0, 0.5, 0.5], ["S", "4i", 0.227, 0, 0.6914], ["S", "8j", 0.2321, 0.3317, 0.6907]], "relaxed_in": "r²SCAN", "starting_structure": "a calculated one from the Alexandria database"}, "values": {"band_gap_eV": 1.87, "gap_type": "indirect, but nearly direct", "least_direct_gap_eV": 1.89, "band_gap_with_spin_orbit_eV": 1.75}, "ground_state": {"method": "r²SCAN", "program": "dft", "energy_above_hull_meV_per_atom": 0, "band_gap_eV": 1.23, "band_gap_with_spin_orbit_eV": 1.11, "magnetic_order": "antiferromagnetic"}, "notes_on_the_results": {"notes": ["The gap with spin–orbit coupling is HSE06's, less the 0.12 eV that the coupling takes from the gap in r²SCAN on this structure."]}, "run_times": {"this_property": ["HSE06 single point with band energies (24 atoms, 20 k-points, bands at 6 k-points, spin-polarised): 9.7 min on 32 vCPUs (Intel Xeon)."]}}